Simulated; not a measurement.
{"formula": "SrZrAs2", "space_group": "R3m", "property": "plasma frequency and Fermi velocity", "method": {"name": "r²SCAN+rVV10", "program": "The DFT code and BoltzTraP2 26.3.1", "known_error": "In our tests on 28 metals, its plasma frequencies missed the measured ones by 13% in the median and were mostly too high, most of all in the magnets Fe and FeSn, at 1.7 and 2.6 times the measured."}, "notes": ["BoltzTraP2 interpolated the bands from 264 irreducible k-points. The sums over the Fermi surface are at 300 K, without spin–orbit coupling. The plasma frequency is Drude's, unscreened. All electrons are taken to have one mean free path λ, which isn't calculated. Correlations that make electrons heavier are left out."], "structure": {"cell": {"a": 3.996, "c": 21.725}, "sites": [["Sr", "3a", 0, 0, 0], ["Zr", "3a", 0, 0, 0.171], ["As", "3a", 0, 0, 0.5732], ["As", "3a", 0, 0, 0.7658]], "relaxed_in": "r²SCAN+rVV10", "starting_structure": "a calculated one from the Alexandria database"}, "values": {"plasma_frequency_eV": 1.75, "rms_fermi_velocity_1e5_m_per_s": 4.46, "resistivity_times_mean_free_path_1e-16_ohm_m2": 77.1, "lowest_plasma_frequency_eV": 1.06, "highest_plasma_frequency_eV": 2.01, "resistivity_times_mean_free_path_along_best_axis_1e-16_ohm_m2": 61.4, "resistivity_times_mean_free_path_along_worst_axis_1e-16_ohm_m2": 158}, "ground_state": {"method": "r²SCAN+rVV10", "program": "dft", "energy_above_hull_meV_per_atom": 81, "magnetic_order": "none"}, "notes_on_the_results": {"notes": ["The plasma frequency is 2.01 eV in the ab plane and 1.06 along c, with a root mean square of 1.75. On their own k-mesh, these sums have 0.15 states per eV and atom at the Fermi level.", "The resistivity times λ is 61.4 × 10⁻¹⁶ Ω m² in the ab plane and 158 along c, with a harmonic mean of 77.1.", "The remaining notes are on the crystal's structure and ground state.", "The crystal lies 81 meV per atom above another structure of this formula, one from Alexandria in space group R-3m."]}, "run_times": {"this_property": ["r²SCAN+rVV10 single point with band energies, 3 runs (4 atoms, 500 k-points): from 19 s (bands at 98 k-points) to 29 s (bands at 320 k-points) on 4 vCPUs (Intel Xeon), summing to 68 s.", "BoltzTraP2, band interpolation and Boltzmann transport, 2 runs (4 atoms, 4 bands): 2 s (98 irreducible k-points) and 3 s (264 irreducible k-points) on 4 vCPUs (AMD EPYC).", "Together these used 4.9 vCPU-minutes."]}}